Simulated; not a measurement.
{"formula": "C8H10N8O2", "space_group": "P2_1/c", "property": "effective masses", "method": {"name": "r²SCAN+rVV10 without spin–orbit coupling or phonons, as the bare bands' conductivity masses, averaged over each edge's carriers at 300 K", "program": "The DFT code and BoltzTraP2 26.3.1"}, "notes": ["A carrier's mass is the harmonic mean over directions.", "The distance to the next band is the least at one k-point, among the states within 0.1 eV of the edge.", "A density-of-states mass gives the effective density of states at 300 K, and can lie under the conductivity mass where a band isn't parabolic.", "The remaining notes are on the crystal's structure and ground state.", "In a crystal of molecules, the gap in r²SCAN+rVV10 was typically 35 to 45% narrower than by G₀W₀ in our tests."], "values": {"electron_mass_mₑ": 6.6, "electron_masses_by_direction_mₑ": {"at 3° from a": 3.2, "along b": 13, "at 3° from the normal to the ab plane": 15}, "electron_density_of_states_mass_mₑ": 7.4, "effective_density_of_conduction_states_at_300_K_per_cm3": 5.1e+20, "conduction_bottom_at": "Γ", "distance_to_the_next_conduction_band_eV": 0.0, "hole_mass_mₑ": 3.9, "hole_masses_by_direction_mₑ": {"along a": 2.3, "along b": 5.8, "along c": 6.3}, "hole_density_of_states_mass_mₑ": 3.4, "effective_density_of_valence_states_at_300_K_per_cm3": 1.5e+20, "valence_top_at": "Γ", "distance_to_the_next_valence_band_eV": 0.0}, "structure": {"cell": {"a": 3.598, "b": 12.285, "c": 11.476, "beta": 91.44}, "sites": [["C", "4e", 0.0597, 0.0947, 0.0639], ["C", "4e", 0.1029, 0.5999, 0.5478], ["C", "4e", 0.1615, 0.5043, 0.6117], ["C", "4e", 0.2122, 0.7049, 0.5952], ["H", "4e", 0.1057, 0.1682, 0.114], ["H", "4e", 0.0972, 0.1387, 0.5825], ["H", "4e", 0.247, 0.0273, 0.6317], ["H", "4e", 0.2836, 0.5064, 0.6988], ["H", "4e", 0.4782, 0.1692, 0.7413], ["O", "4e", 0.2069, 0.1037, 0.6522], ["N", "4e", 0.1447, 0.6984, 0.0467], ["N", "4e", 0.2949, 0.6243, 0.1196], ["N", "4e", 0.3997, 0.7225, 0.6962], ["N", "4e", 0.4499, 0.6706, 0.2096]], "relaxed_in": "r²SCAN+rVV10", "starting_structure": "a measured one from the Crystallography Open Database"}, "ground_state": {"method": "r²SCAN+rVV10", "program": "dft", "energy_above_hull_meV_per_atom": 240, "magnetic_order": "none"}, "notes_on_the_results": {"notes": ["The remaining notes are on the crystal's structure and ground state.", "Its volume ends 5% smaller than in the measured structure from which it began. The calculation leaves out thermal and zero-point expansion."], "on_the_method": {"known_error": "We have no test on crystals of molecules or on bands as narrow as its electrons' and holes', whose masses depend strongly on the functional, and whose real carriers often hop as small polarons."}}, "run_times": {"this_property": ["r²SCAN+rVV10 single point with band energies, 5 runs (56 atoms, 24 k-points): from 14 s (bands at 38 k-points) to 61 s (bands at 320 k-points) on 16 vCPUs, summing to 3.4 min.", "BoltzTraP2, band interpolation and Boltzmann transport (56 atoms, 6 bands, 421 irreducible k-points): 4 s on 4 vCPUs (Intel Xeon).", "Together these used 55 vCPU-minutes."]}}